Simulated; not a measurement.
{"formula": "ScMoCr4", "space_group": "F-43m", "property": "relaxed structure and formation energy", "method": {"name": "r²SCAN", "program": "dft", "known_error": "On alloys and other crystals with few anions or none in our tests, it missed measured formation enthalpies by 0.05 eV per atom and volumes by 1.5% on average. Its competing phases and elements may have used any of our builds. Put on one zero, their energies agreed within 0.13 meV per atom in nine of ten, but about one magnetic run in fifty ended in another state."}, "notes": ["A learned potential took the relaxation's first steps, and DFT finished it. No distortion of lower symmetry was looked for, except any that an order of spins or orbitals brings, so the crystal may be unstable against one.", "The hull is built from a list of measured and predicted phases of these elements, in the same method. Most of those were relaxed by a learned potential and then loosely by DFT, which in a few left the potential's cell as it was.", "In our tests the cohesive energies of 22 transition metals missed by 0.4 eV per atom on average, and a compound carries its elements' errors in proportion.", "The states at the Fermi level are averaged over about 0.1 eV.", "Our list of phases has no other structure of this formula, so none was compared.", "r²SCAN puts the magnetic metals Cr, Fe and Co too low in energy beside many of their compounds, so one that has been made can seem unstable, most of all where that element is among its competing phases. In our tests, the formation energies of CoSb, Co₂P, Zr₂Co, HfCo₂, FeGe, FeSi and Cr₃Si lay about 0.1 to 0.2 eV per atom above measured ones, but those of Pt's alloys with Cr or Fe (CrPt₃, FePt, FePt₃ and Fe₃Pt) lay about as far below."], "values": {"formation_energy_eV_per_atom": 0.254, "energy_above_hull_meV_per_atom": 254, "cohesive_energy_eV_per_atom": 3.68, "band_gap_eV": 0.0, "states_at_fermi_level_per_eV_per_atom": 0.58, "unenhanced_sommerfeld_coefficient_mJ_per_K2_per_mol_of_atoms": 1.36, "density_g_per_cm3": 7.08, "volume_Å3_per_atom": 13.64, "magnetic_order": "none", "dimensions_of_bonding": 3, "is_polar": false, "nearest_neighbours_Å": {"Cr–Cr": 2.43, "Mo–Cr": 2.86, "Sc–Cr": 2.86}, "neighbours": {"Sc": "12 Cr at 2.86 Å and 4 Mo at 2.98 Å", "Mo": "12 Cr at 2.86 Å and 4 Sc at 2.98 Å", "Cr": "6 Cr (3 at 2.43 and 3 at 2.44 Å), 3 Mo at 2.86 Å and 3 Sc at 2.86 Å [icosahedron]"}, "lowest_mixture_of_other_formulas": [{"formula": "Cr", "share_of_atoms": 0.667}, {"formula": "Mo", "share_of_atoms": 0.167}, {"formula": "Sc", "share_of_atoms": 0.167}], "energy_above_that_mixture_meV_per_atom": 254}, "structure": {"cell": {"a": 6.891}, "sites": [["Sc", "4a", 0, 0, 0], ["Mo", "4c", 0.25, 0.25, 0.25], ["Cr", "16e", 0.6247, 0.6247, 0.6247]], "relaxed_in": "r²SCAN", "before_relaxation": {"source": "a calculated one from the Alexandria database", "space_group": "F-43m", "cell": {"a": 6.927}, "sites": [["Sc", "4a", 0, 0, 0], ["Mo", "4c", 0.25, 0.25, 0.25], ["Cr", "16e", 0.6247, 0.6247, 0.6247]]}}, "notes_on_the_results": {"notes": ["The formation energy is relative to hcp Sc (ferromagnetic in r²SCAN, unlike the real metal; the moments lower that metal by about 40 meV per Sc atom), bcc Mo and antiferromagnetic bcc Cr.", "No lower state came from starting with parallel or opposed spins."]}, "run_times": {"relaxation_and_ground_state": ["The learned potential PET-OMat, first guess at the structure, which DFT may not use (6 atoms): 12 s on 4 vCPUs (AMD EPYC).", "r²SCAN single point, 15 runs: from 6 s (6 atoms, 8×8×8 k-mesh, light settings) to 59 s (12 atoms, 256 k-points, spin-polarised, light settings) on 4 vCPUs (AMD EPYC), summing to 6.6 min.", "r²SCAN single point (12 atoms, 256 k-points, spin-polarised, light settings): 14 s on 16 vCPUs (AMD EPYC).", "r²SCAN relaxation (6 atoms, 8×8×8 k-mesh, 4 steps): 9 s on 4 vCPUs (AMD EPYC).", "r²SCAN relaxation, 3 runs (12 atoms): from 18 s (256 k-points, 6 steps) to 71 s (192 k-points, spin-polarised, 15 steps) on 16 vCPUs (AMD EPYC), summing to 2.5 min.", "r²SCAN single point with band energies (6 atoms, 8×8×8 k-mesh, bands at 108 k-points): 12 s on 4 vCPUs (AMD EPYC).", "Together these used 72 vCPU-minutes."]}}